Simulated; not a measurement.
{"formula": "La5NiZn4", "space_group": "P4/mmm", "property": "plasma frequency and Fermi velocity", "method": {"name": "r²SCAN", "program": "Our DFT code and BoltzTraP2 26.3.1", "known_error": "In our tests on 28 metals, its plasma frequencies missed the measured ones by 13% in the median and were mostly too high, most of all in the magnets Fe and FeSn, at 1.7 and 2.6 times the measured."}, "notes": ["BoltzTraP2 interpolated the bands from 3672 irreducible k-points. The sums over the Fermi surface are at 300 K, without spin–orbit coupling. The plasma frequency is Drude's, unscreened. All electrons are taken to have one mean free path λ, which isn't calculated. Correlations that make electrons heavier are left out."], "structure": {"cell": {"a": 3.704, "c": 18.603}, "sites": [["La", "1a", 0, 0, 0], ["La", "2g", 0, 0, 0.2033], ["La", "2g", 0, 0, 0.411], ["Ni", "1d", 0.5, 0.5, 0.5], ["Zn", "2h", 0.5, 0.5, 0.1016], ["Zn", "2h", 0.5, 0.5, 0.3047]], "relaxed_in": "r²SCAN", "starting_structure": "a calculated one from the Alexandria database"}, "values": {"plasma_frequency_eV": 4.0, "rms_fermi_velocity_1e5_m_per_s": 4.38, "resistivity_times_mean_free_path_1e-16_ohm_m2": 14.9, "lowest_plasma_frequency_eV": 3.51, "highest_plasma_frequency_eV": 4.23, "resistivity_times_mean_free_path_along_best_axis_1e-16_ohm_m2": 13.1, "resistivity_times_mean_free_path_along_worst_axis_1e-16_ohm_m2": 20.5}, "ground_state": {"method": "r²SCAN", "program": "our DFT code", "energy_above_hull_meV_per_atom": 24, "magnetic_order": "none"}, "repeats": [{"of": "a sum over the Fermi surface", "report": ["Fermi surface at 300 K, on the structure that our DFT code relaxed, by BoltzTraP2 on VASP's bands in r²SCAN without spin–orbit coupling.", "The plasma frequency is 4.18 eV in the ab plane and 3.49 along c, with a root mean square of 3.96. The root-mean-square velocity is 4.33 × 10⁵ m/s. On its own k-mesh and at 300 K, this sum has 0.82 states per eV and atom at the Fermi level.", "With one mean free path for all electrons, the resistivity times that path is 13.2 × 10⁻¹⁶ Ω m² in the ab plane and 20.7 along c, with a harmonic mean of 15.0.", "Each run chooses its own uniform k-mesh, which here has 17,150 points, so part of any difference from another run may be the mesh's."], "run_times": {"this_calculation": ["BoltzTraP2, band interpolation and Boltzmann transport, 5 runs (10 atoms): from 3 s (9 bands, 45 irreducible k-points) to 17 s (10 bands, 1,368 irreducible k-points) on 4 vCPUs (AMD EPYC), summing to 38 s."]}}], "notes_on_the_results": {"notes": ["The plasma frequency is 4.23 eV in the ab plane and 3.51 along c, with a root mean square of 4.00. On their own k-mesh, these sums have 0.82 states per eV and atom at the Fermi level.", "The resistivity times λ is 13.1 × 10⁻¹⁶ Ω m² in the ab plane and 20.5 along c, with a harmonic mean of 14.9."]}, "run_times": {"this_property": ["Our DFT code, r²SCAN single point with band energies (10 atoms, 256 k-points, bands at 45 k-points): 20 s on 4 vCPUs (AMD EPYC).", "Our DFT code, r²SCAN single point with band energies, 12 runs (10 atoms, 256 k-points): from 14 s (bands at 102 k-points) to 53 s (bands at 1,368 k-points) on 16 vCPUs (AMD EPYC), summing to 6.2 min.", "BoltzTraP2, band interpolation and Boltzmann transport, 5 runs (10 atoms): from 4 s (9 bands, 45 irreducible k-points) to 24 s (11 bands, 1,368 irreducible k-points) on 4 vCPUs (AMD EPYC), summing to 48 s.", "BoltzTraP2, band interpolation and Boltzmann transport (10 atoms, 11 bands, 3,672 irreducible k-points): 94 s on 32 vCPUs (AMD EPYC).", "Together these used 2.6 vCPU-hours."]}}